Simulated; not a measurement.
{"material": "amorphous Si₉₂La₈ oxide", "family": "silicate glasses and oxynitrides", "design": {"base": "Si", "second": "La", "second_percent": 8, "third": null, "third_percent": 0, "fourth": null, "fourth_percent": 0, "nitrogen": 0}, "nominal_atomic_percent": {"La": 2.7, "O": 66.22, "Si": 31.08}, "method": "One cell of this glass, which learned potentials quenched from the melt and DFT then relaxed. One cell's values scatter about the glass's. Springs kept the hot anions from pairing. So fast a quench leaves more disorder than a real glass has, and the composition may really crystallise or unmix. VASP then calculated the cells in r²SCAN+rVV10 at one k-point, without spin. A cell counts as relaxed if no force is over 0.15 eV/Å. A learned potential proposes how the ions follow a strain or a field, and directions in which it slides are pinned. That can leave one cell's modulus a fifth too high. The moduli are Voigt's averages, an upper bound. Neighbours are counted within 1.32 times the cation's usual distance to its three nearest anions, and their means are over the cations. The mean bond length averages each kind of bond's median. The formation energy is from the elements' crystals and molecules, whose runs had their own cutoff and k-meshes, with no correction. The electrons' responses are plain r²SCAN's. The spectrum is of independent electrons on a finer mesh, with the empty bands raised by HSE06's shift. Tauc's line is fitted where α is 30,000 to 200,000 per cm, and no gap is given where it ends well below the cells' lowest transitions. The index is at 633 nm, from ε∞ in a finite field, with that spectrum's dispersion.", "check_against_measurements": {"summary": "Against measurements on dense films and bulk glasses of oxides and oxynitrides, this method's mean error, and its root-mean-square error in a change, were: density 1% low and 5% (45 cases); Young's modulus 18% low and 21% (29 cases); index 1% high and 3% (34 cases); dielectric constant κ 3% low and 37% (76 cases); Tauc gap 13% low and 23% (31 cases, and 1 with no value). Over amorphous materials of all sorts, they were 1% high and 2% for 50 bond lengths, and 1% high and 13% for 53 coordination numbers. No formation energy or thermal conductivity was compared.", "properties": {"density": {"bar": "met", "least_change_taken_as_resolved": "12%"}, "Young's modulus": {"bar": "missed, with an error in a change of 21% (23% among films), against a bar of 11% and 64% for predicting no change", "least_change_taken_as_resolved": "26%"}, "refractive index": {"bar": "missed, with an error in a change of 4.1% among films, against a bar of 3.5% and 19% for predicting no change", "least_change_taken_as_resolved": "7%"}, "dielectric constant κ": {"bar": "missed, with an error in a change of 37% (45% among films), against a bar of 15% and 90% for predicting no change", "least_change_taken_as_resolved": "57%"}, "Tauc gap": {"bar": "missed, with an error in a change of 23%, against a bar of 9% and 39% for predicting no change", "least_change_taken_as_resolved": "26%"}, "mean bond length": {"bar": "missed, with an error in a change of 2.7% among films, against a bar of 2% and 22% for predicting no change", "least_change_taken_as_resolved": "4%"}, "mean coordination number": {"bar": "missed, with an error in a change of 13% (15% among films), against a bar of 10% and 69% for predicting no change", "least_change_taken_as_resolved": "17%"}}}, "atoms_in_the_cell": {"La": 4, "O": 66, "Si": 30}, "density_g_per_cm3": 2.797, "youngs_modulus_gpa": 71.878, "mean_coordination": 4.235, "mean_bond_length_angstrom": 1.767, "formation_energy_ev_per_atom": -3.058, "bulk_modulus_gpa": 46.846, "shear_modulus_gpa": 28.883, "failures": [], "structure_from_the_learned_potential": {"cubic_cell_side_angstrom": 11.336, "positions_angstrom": {"La": [[11.085, 4.44, 7.516], [4.402, 2.385, 8.531], [8.824, 1.668, 6.295], [6.022, 0.956, 3.927]], "O": [[3.399, 1.798, 10.984], [10.738, 3.739, 0.756], [2.335, 9.474, 1.484], [11.272, 2.137, 7.095], [9.033, 10.766, 6.606], [3.364, 4.094, 4.409], [9.655, 9.68, 3.997], [9.021, 7.227, 3.508], [8.529, 6.927, 10.216], [1.952, 8.944, 5.638], [7.287, 3.058, 4.693], [3.837, 5.934, 7.099], [10.909, 7.667, 5.345], [3.979, 6.412, 0.328], [1.876, 6.282, 8.775], [6.222, 7.831, 11.025], [1.015, 8.25, 3.304], [3.165, 2.762, 6.722], [4.786, 6.213, 4.813], [0.32, 4.631, 3.029], [8.341, 8.341, 5.857], [10.307, 6.196, 1.472], [9.895, 3.584, 4.81], [8.143, 0.343, 8.987], [8.531, 8.812, 0.73], [9.028, 6.285, 7.702], [4.941, 1.72, 1.997], [7.679, 6.465, 1.323], [9.572, 1.921, 10.448], [8.624, 0.87, 4.188], [1.518, 8.214, 10.64], [6.564, 1.41, 7.154], [3.571, 3.889, 1.189], [9.215, 11.127, 1.879], [11.246, 3.767, 9.531], [6.413, 5.704, 7.083], [7.081, 10.418, 3.268], [2.016, 6.428, 4.95], [1.399, 11.166, 6.932], [1.049, 3.654, 5.313], [2.061, 10.823, 10.6], [10.885, 7.262, 9.098], [4.399, 7.08, 9.252], [5.123, 10.644, 5.31], [2.308, 1.604, 1.902], [0.698, 1.72, 11.126], [3.255, 6.053, 2.702], [1.423, 8.854, 8.155], [3.775, 4.437, 9.307], [8.749, 8.803, 8.406], [3.738, 9.876, 7.389], [6.619, 10.05, 7.463], [10.851, 0.287, 8.764], [1.102, 10.933, 3.214], [8.615, 3.888, 7.396], [3.994, 9.022, 10.929], [1.495, 5.47, 0.823], [5.427, 0.427, 9.268], [5.405, 8.088, 6.447], [2.518, 1.567, 4.47], [9.794, 10.567, 10.734], [0.176, 2.005, 3.421], [11.082, 9.415, 1.36], [8.251, 5.467, 5.328], [1.942, 1.428, 8.871], [8.59, 4.681, 2.861]], "Si": [[4.667, 7.568, 10.767], [2.157, 9.74, 7.025], [3.488, 5.855, 8.683], [8.258, 9.483, 7.017], [0.993, 9.553, 2.368], [2.469, 9.4, 11.228], [8.621, 10.823, 3.379], [1.11, 7.671, 9.185], [7.977, 5.287, 6.915], [9.481, 8.228, 4.676], [3.668, 2.26, 1.253], [0.078, 5.02, 1.465], [8.358, 4.159, 4.362], [6.659, 0.288, 8.308], [1.138, 7.8, 4.836], [7.727, 7.553, 0.143], [9.57, 0.454, 9.744], [3.34, 5.708, 4.259], [9.284, 7.367, 8.882], [8.909, 6.17, 2.312], [1.542, 1.141, 3.231], [11.333, 3.458, 4.074], [5.165, 6.499, 6.364], [9.646, 9.971, 0.869], [5.126, 9.677, 6.534], [3.085, 5.423, 1.233], [10.889, 2.824, 10.778], [0.688, 0.95, 7.864], [2.014, 1.084, 10.482], [2.578, 2.983, 5.288]]}}, "structure_relaxed_by_dft": {"cubic_cell_side_angstrom": 11.336, "positions_angstrom": {"La": [[11.103, 4.45, 7.531], [4.4, 2.382, 8.553], [8.831, 1.669, 6.309], [6.03, 0.944, 3.903]], "O": [[3.389, 1.783, 10.989], [10.733, 3.735, 0.763], [2.339, 9.473, 1.48], [11.281, 2.143, 7.085], [9.039, 10.763, 6.609], [3.364, 4.089, 4.417], [9.679, 9.684, 4.005], [9.033, 7.232, 3.515], [8.541, 6.939, 10.234], [1.962, 8.947, 5.623], [7.276, 3.061, 4.703], [3.83, 5.944, 7.084], [10.915, 7.666, 5.358], [3.967, 6.423, 0.319], [1.868, 6.281, 8.751], [6.223, 7.83, 11.02], [1.005, 8.246, 3.301], [3.154, 2.778, 6.742], [4.79, 6.211, 4.8], [0.313, 4.635, 3.034], [8.338, 8.343, 5.855], [10.302, 6.2, 1.471], [9.891, 3.585, 4.817], [8.141, 0.335, 8.986], [8.524, 8.832, 0.743], [9.021, 6.292, 7.71], [4.953, 1.733, 1.982], [7.673, 6.482, 1.338], [9.573, 1.92, 10.446], [8.625, 0.876, 4.196], [1.525, 8.205, 10.632], [6.564, 1.405, 7.164], [3.564, 3.892, 1.179], [9.243, 11.14, 1.889], [11.274, 3.754, 9.54], [6.411, 5.699, 7.078], [7.111, 10.41, 3.265], [2.015, 6.424, 4.952], [1.398, 11.167, 6.921], [1.047, 3.665, 5.323], [2.041, 10.813, 10.592], [10.885, 7.265, 9.086], [4.395, 7.084, 9.241], [5.135, 10.652, 5.32], [2.311, 1.61, 1.917], [0.692, 1.703, 11.139], [3.237, 6.044, 2.698], [1.416, 8.857, 8.142], [3.77, 4.442, 9.301], [8.741, 8.807, 8.412], [3.739, 9.866, 7.385], [6.621, 10.047, 7.463], [10.842, 0.291, 8.747], [1.1, 10.931, 3.213], [8.624, 3.891, 7.396], [3.997, 9.032, 10.912], [1.485, 5.466, 0.815], [5.42, 0.399, 9.273], [5.419, 8.085, 6.448], [2.507, 1.566, 4.492], [9.8, 10.57, 10.73], [0.175, 2.008, 3.431], [11.086, 9.413, 1.353], [8.254, 5.472, 5.33], [1.932, 1.422, 8.873], [8.59, 4.684, 2.868]], "Si": [[4.667, 7.574, 10.757], [2.158, 9.739, 7.015], [3.482, 5.86, 8.67], [8.255, 9.484, 7.019], [0.994, 9.549, 2.365], [2.47, 9.396, 11.223], [8.648, 10.829, 3.386], [1.109, 7.673, 9.174], [7.979, 5.291, 6.917], [9.489, 8.231, 4.684], [3.663, 2.266, 1.252], [0.072, 5.022, 1.466], [8.357, 4.158, 4.368], [6.657, 0.275, 8.314], [1.142, 7.8, 4.832], [7.726, 7.568, 0.155], [9.57, 0.453, 9.739], [3.339, 5.705, 4.254], [9.283, 7.372, 8.888], [8.907, 6.176, 2.319], [1.54, 1.14, 3.242], [11.331, 3.463, 4.082], [5.166, 6.498, 6.353], [9.652, 9.981, 0.869], [5.131, 9.671, 6.536], [3.076, 5.426, 1.221], [10.893, 2.817, 10.787], [0.688, 0.948, 7.856], [2.005, 1.073, 10.482], [2.573, 2.987, 5.303]]}}, "run_times": ["melt and quench on the learned potential PET-MAD-S 1.6 (with VASP's single points, to correct its pressure), 4 runs (98 to 100 atoms): 4,384 to 7,411 s each on 4 vCPUs (AMD EPYC, Intel Xeon).", "r²SCAN+rVV10 relaxation in VASP, 6 runs (98 to 101 atoms): 247 to 999 s each on 16 vCPUs (AMD EPYC, Intel Xeon).", "r²SCAN response to a field in VASP, 4 runs (98 to 101 atoms): 1,118 to 1,683 s each on 16 vCPUs (AMD EPYC, Intel Xeon).", "r²SCAN response to a field in VASP (again, by damped steps, as the Born charges had missed their sum rule), 2 runs (98 to 100 atoms): 1,205 to 2,065 s each on 16 vCPUs (AMD EPYC).", "r²SCAN+rVV10 force constants in VASP, 4 runs (98 to 101 atoms): 522 to 1,329 s each on 16 vCPUs (AMD EPYC, Intel Xeon).", "r²SCAN+rVV10 elastic constants in VASP, 6 runs (98 to 101 atoms): 887 to 1,448 s each on 16 vCPUs (AMD EPYC, Intel Xeon).", "HSE06 levels in VASP, 4 runs (98 to 101 atoms): 128 to 227 s each on 16 vCPUs (AMD EPYC, Intel Xeon).", "r²SCAN optical spectrum in VASP, 4 runs (98 to 101 atoms): 382 to 716 s each on 16 vCPUs (Intel Xeon).", "melt and quench on the learned potential PET-MAD-S 1.6, 2 runs (101 atoms): 4,483 to 4,592 s each on 4 vCPUs (AMD EPYC)."]}